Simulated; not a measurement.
{"formula": "BaCrSi4O10", "space_group": "P4/ncc", "property": "orbital make-up of the electronic states", "method": {"name": "r²SCAN+U (U = 1 eV on Cr), with Löwdin's projections of the states", "program": "our DFT code", "known_error": "In our tests on eleven compounds of Cr to Ni, VASP's U, which acts on other orbitals than our DFT code's, gave the d states 1 to 9 points more of the valence edge, in one made the lowest empty state another band's, and moved the d states' centre up by up to 0.4 eV and the anion's p down by up to 0.6 in the five where those were compared, while another choice of orbitals often changes a share by 10 to 60% of itself."}, "notes": ["Our DFT code projects the states on free atoms' orbitals, made orthogonal by Löwdin's method, and our own script averages over energy, so counts and shares are approximate.", "A shell's centre is the mean energy of the middle 80% of its filled states, over all its element's atoms, and its marks are the means around their 10% and 90% points. Its count includes its share of the bonds, so a formally empty shell has one too.", "What a shell has below the lowest energy that is counted, as in the 2s bands of N, O and F, is left out, so its count can be short.", "Energies are from the valence-band top, and states are counted down to −12 eV, or −17 for Ba 5p. A shell may have gaps between its marks, so its centre is a mean and needn't be a level. Weight in a distant band can pull a mark far out, and the centre too.", "The U lowers the filled states of the shell that it acts on and raises the empty ones, so these figures depend on its size.", "The shares of the highest filled and the lowest empty state are means over any states that are degenerate with them. Those within 0.3 eV can differ, since a flatter band nearby can outweigh that state.", "The empty d shell of Ba is projected on for the shares, and not for the counts.", "The d shell of Ba is wide enough to take in part of the neighbours' states, so its weight in the filled states can be too high.", "These states are calculated without spin–orbit coupling, which would split Ba 5p.", "The remaining notes are on the crystal's structure and ground state.", "In our tests on oxides, the gap in r²SCAN with a U missed measured ones by 0.5 eV on average, and was about as often too wide as too narrow.", "r²SCAN+U can choose the wrong magnetic order, or give one to a crystal that really has none."], "caution": "Some of these results are doubtful; see the notes after them.", "structure": {"origin_choice": 2, "cell": {"a": 7.546, "c": 16.19}, "sites": [["Ba", "4b", 0.75, 0.25, 0], ["Cr", "4c", 0.25, 0.25, 0.0924], ["Si", "16g", 0.0174, 0.0664, 0.3456], ["O", "8f", 0.5285, 0.4715, 0.25], ["O", "16g", 0.0035, 0.2206, 0.8631], ["O", "16g", 0.0235, 0.1139, 0.0903]], "relaxed_in": "r²SCAN+U (U = 1 eV on Cr)", "starting_structure": "a measured one from the Crystallography Open Database"}, "values": {"filled_shells": {"Ba 5p": {"electrons_per_atom": 5.9, "centre_eV": -11.95, "lower_mark_eV": -12.0, "upper_mark_eV": -10.9}, "Cr 3d": {"electrons_per_atom": 4.4, "centre_eV": -0.83, "lower_mark_eV": -4.7, "upper_mark_eV": 0.0}, "Si 3p": {"electrons_per_atom": 0.9, "centre_eV": -6.76, "lower_mark_eV": -9.5, "upper_mark_eV": -3.8}, "O 2p": {"electrons_per_atom": 5.2, "centre_eV": -4.77, "lower_mark_eV": -9.0, "upper_mark_eV": -2.6}}, "shares_within_0.3_eV_of_the_valence_band_top_percent": {"Cr 3d": 81, "O 2p": 13, "Si 3p": 1, "Ba 5d": 1, "the rest": 5}, "shares_within_0.3_eV_of_the_conduction_band_bottom_percent": {"Cr 3d": 20, "Si 3p": 5, "Ba 5d": 3, "O 2p": 3, "the rest": 69}, "shares_of_the_highest_filled_state_percent": {"Cr 3d": 73, "O 2p": 22, "Si 3p": 2, "Ba 5d": 1, "the rest": 3}, "shares_of_the_lowest_empty_state_percent": {"Cr 3d": 17, "Si 3p": 4, "Ba 5d": 2, "O 2p": 1, "the rest": 76}}, "ground_state": {"method": "r²SCAN+U", "program": "our DFT code", "energy_above_hull_meV_per_atom": 6, "magnetic_order": "antiferromagnetic", "kind_of_order_is_decided_in_this_method": false}, "notes_on_the_results": {"notes": ["The highest energy at which Ba 5p holds most of the states is −11.89 eV, and the next band begins 0.45 eV above that.", "The rest of the states lies in shells that aren't named, such as most elements' outer s, or in no orbital, as between the atoms. At the conduction-band bottom it is so large that the named shells are a poor description. Most metals' empty p shells aren't projected on, so their neighbours' counts and shares take in part of that weight.", "The remaining notes are on the crystal's structure and ground state.", "The magnetic order is undecided, since the lowest states are too close to rank with confidence.", "The gap depends on the order: in r²SCAN+U and on the same k-points, another state, with a net moment of 4.0 μB per formula unit, has a gap that is 0.21 eV narrower.", "The electrons with a U may settle in several states, and this is the lowest that a search found in this cell."]}, "run_times": {"this_property": ["Our DFT code, r²SCAN+U single point with density of states, 2 runs (64 atoms, 48 k-points, 256-point k-mesh for the density of states, spin-polarised): 14 to 16 min each on 16 vCPUs (AMD EPYC).", "Of these, the runs added for the analysis of the shells (methods run: r²SCAN+U) used 4.2 vCPU-hours.", "Of these, the runs added for the analysis of the band edges (methods run: r²SCAN+U) used 3.6 vCPU-hours.", "A calculation may also rest on runs that weren't added for it."]}}